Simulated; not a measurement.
{"subject": "Diffusion of one Mo adatom on two layers of pseudomorphic Cu on Ir(111)", "series": ["Adatoms on two layers of pseudomorphic Cu on Ir(111), in which the adatom changes", "Mo adatoms on Ir(111), with a pseudomorphic cap beneath them, in which the cap changes"], "substrate": "The cell has Cu₃₂Ir₄₈ and one adatom, in 10.84 × 10.84 Å at 60°, and is 24.4 Å high. It was cut from the fcc crystal (a = 3.834 Å in r²SCAN+rVV10), with close-packed rows along x, and its lowest 32 atoms are held. The added element's arrangement is a chosen model, begun on the sites that continue the metal's own stacking, and wasn't compared with others, such as mixed, clustered or misfitted ones. The clean slab was relaxed in each semilocal method, also from one random shake, which found nothing lower by over 0.02 eV. No other reconstruction was tried, whatever the real face does.", "method": {"r²SCAN+rVV10": "Plane-wave PAW in the DFT code, with a cutoff of 570 eV (the middle of a smooth one), 3 × 3 k-points centred on Γ, Gaussian smearing of 0.15 eV extrapolated to zero, and a dipole correction. Spin is collinear, with a free moment. Each site and saddle is converged to 0.03 eV/Å on DFT's own forces, and each saddle's DFT curvature along its path is negative or nearly zero, unless a doubt says otherwise. Forces had an SCF tolerance of 1e-6 eV an atom, which is looser than the default. Each energy had the default, and the program's search for lower electronic states.", "PBEsol": "Converged in the same way at its own lattice constant (-0.1%), with a cutoff of 420 eV. Its points began at r²SCAN+rVV10's, and it had no search of its own for other sites or paths.", "RPBE": "Converged in the same way at its own lattice constant (+1.4%), with a cutoff of 420 eV. r²SCAN+rVV10's points didn't give its barriers, so it had a search of its own, from those paths.", "search": "The learned potential PET-MAD-S v1.6.0 and then PET-OMat-S v1.0.0, corrected to this case's 42 r²SCAN+rVV10 points, proposed the structures. From 6 unlike places it found 2 sites and traced 2 paths between sites, and 2 exchanges with one surface atom, of which DFT followed the lowest if it came within about 0.6 eV of the hops. Every energy here is DFT's, but which sites a saddle joins, and the stability of each point in other directions, rest on that corrected potential.", "left_out": "The energies have no zero-point or thermal part, and no spin–orbit coupling. The cell is neutral, and the surface has no defects but those named."}, "known_errors": ["No measurement on a strained, capped, alloyed or partly covered metal was compared. Against 87 measured barriers on flat faces, mostly of metals, r²SCAN+rVV10's median error is 26% (0.08 eV), more often too high than too low, which misses our mark of 20%. Between cases that share an adatom or a substrate and differ by over 0.1 eV, it has the right order in 169 of 186 pairs, with a mean error of 47% of the mean difference. The measurements have errors too, and those of different laboratories sometimes differ severalfold. On the 67 that all three have, the median errors are 25% in r²SCAN+rVV10, 26% in PBEsol and 19% in RPBE.", "Against 26 measured adsorption energies of metal atoms, nearly all on metals, r²SCAN+rVV10's median error is 26% (0.53 eV; always guessing the measured median gives 15%), and it binds too strongly in 21. That misses our mark of 10%.", "A harder search from other starts, begun on another potential, was made for 24 random cases of this sort. It changed none of 31 barriers by over 0.03 eV, and 2 more had a value in only one of the searches. Rearranged structures are only met by chance, and it met one over 0.1 eV below the usual search's lowest in 1 of those cases. In one its lowest site was 1.6 eV (20%) higher.", "In 15 random cases on flat metals, two more layers with a finer k-mesh and more vacuum changed barriers by a mean of 0.01 eV (2% of their mean size) and at most 0.03 eV, and adsorption energies by a mean of 0.04 eV (1% or less of their mean size) and at most 0.14 eV. In 1 case the larger cell gave no barrier. In one more the two cells' lowest sites were unlike structures, 2.8 eV apart.", "In 11 random cases on flat metals, a wider cell changed barriers by a mean of 0.01 eV (3% of their mean size) and at most 0.07 eV, and adsorption energies by a mean of 0.04 eV (1% of their mean size) and at most 0.11 eV. In one more the two cells' lowest sites were unlike structures, 1.1 eV apart."], "meanings": "An adsorption energy is from the clean slab and the free atom, and is negative where the atom binds. A barrier for hopping is the highest saddle on the lowest route that was found from the adatom's lowest site to a copy of it, less that site's energy. A structure counts as rearranged, and not as a site, if an atom of the slab has left its place, or if the adatom lies over 2 Å below where it would touch the slab from above (by covalent radii). In an exchange the adatom takes a surface atom's place, and that atom becomes the adatom. Its barrier also counts from the lowest site.", "doubts": ["Some of these results are doubtful; see the notes after them."], "energies_eV": {"barrier for hopping, in the easiest direction": {"r²SCAN+rVV10": 0.043, "PBEsol": 0.366, "RPBE": 0.005}, "barrier for exchange with a surface atom": {"RPBE": 0.393}, "adsorption energy": {"r²SCAN+rVV10": -2.52, "PBEsol": -3.258, "RPBE": -1.98}, "energy after an exchange, from the adatom's lowest site": {"r²SCAN+rVV10": -0.94}, "adsorption energy in the rearranged structure": {"r²SCAN+rVV10": -3.46}}, "not_found": ["r²SCAN+rVV10 has no barrier for exchange with a surface atom, as it didn't converge on a saddle at the top of the path."], "agreement_between_methods": ["The barrier for hopping spans 0.361 eV among these 3 methods, or 262% of their mean size.", "The adsorption energy spans 1.278 eV among these 3 methods, or 49% of their mean size.", "They agree on the sign of each energy that more than one of them gives."], "rates_per_second": {"about": "At 25, 100, 250 and 400 °C, for crossing one copy of that saddle from the site that its barrier counts from, by transition-state theory with no tunnelling or recrossing. Every method takes r²SCAN+rVV10's prefactors, which treat the adatom alone, on a held slab, as a quantum harmonic oscillator. The prefactors haven't been checked against measurements, and an error of 0.1 eV in a barrier changes a rate 49-fold at 25 °C and 5.6-fold at 400 °C.", "hopping, in the easiest direction": {"prefactor": "3.7e12, 3.7e12, 3.7e12, 3.7e12 (from vibrations of 3.1, 3.5 and 3.5 THz at the site, and 2.7 and 3.8 THz across the saddle)", "note": "The barrier is under 3 kT from 25 °C in r²SCAN+rVV10 and RPBE. The motion is then no longer by separate hops, and the rate is only a scale.", "r²SCAN+rVV10": "6.9e11, 9.6e11, 1.4e12, 1.7e12", "PBEsol": "2.4e6, 4.2e7, 1.1e9, 6.6e9", "RPBE": "3.0e12, 3.1e12, 3.3e12, 3.3e12", "fastest_over_slowest": "1.3e6, 7.5e4, 3.0e3, 5.0e2"}, "exchange with a surface atom": {"prefactor": "3.7e12, 3.7e12, 3.7e12, 3.7e12 (assumed to be that for hopping in the easiest direction, so these rates may be tenfold off or more)", "RPBE": "8.4e5, 1.8e7, 6.0e8, 4.2e9"}}, "routes_in_r²SCAN+rVV10": {"barrier for hopping, in the easiest direction": "Routes of this height span the whole plane. On the corrected potential one of them has 2 moves, of 1.7 and 1.7 Å, and advances by (-2.7, 0.0) Å."}, "sites_and_saddles_in_r²SCAN+rVV10": {"lowest site": {"place": "an hcp hollow (above an atom of the second layer)", "nearest_neighbours_A": "3 Cu at 2.46", "height_over_the_clean_slab's_outermost_atom_A": 1.33, "most_displaced_atom_of_the_slab": "Cu, by 0.49 Å", "adatom's_Bader_charge_e": 0.41, "adatom's_Hirshfeld_moment_muB": 3.55, "cell's_moment_muB": 3.9, "change_in_the_work_function_eV": -0.21, "atoms_around_the_adatom_A": "Mo 0.00 0.00 0.00; Cu -1.77 1.03 -1.36; Cu 0.01 -2.05 -1.36; Cu 1.78 1.02 -1.35; Cu 0.00 0.00 -3.06; Cu -2.57 -1.48 -1.28; Cu 0.00 2.97 -1.28; Cu 2.58 -1.48 -1.28"}, "saddle of the hop": {"energy_over_the_lowest_site_eV": 0.043, "place": "0.3 Å from a bridge", "nearest_neighbours_A": "2 Cu at 2.52, 1 Cu at 2.74", "height_over_the_clean_slab's_outermost_atom_A": 1.92, "most_displaced_atom_of_the_slab": "Cu, by 0.21 Å", "adatom's_Bader_charge_e": 0.33, "adatom's_Hirshfeld_moment_muB": 4.16, "cell's_moment_muB": 4.35, "change_in_the_work_function_eV": -0.47, "adatom's_rough_share_of_the_motion_along_the_path": 0.82, "atoms_around_the_adatom_A": "Mo 0.00 0.00 0.00; Cu 1.02 -1.21 -1.96; Cu -0.54 1.49 -1.95; Cu -1.74 -1.00 -1.86; Cu 2.13 1.23 -1.84; Cu -0.44 -3.37 -1.89; Cu -3.14 1.30 -1.89; Cu 0.88 0.51 -3.81"}, "end of the exchange": {"energy_over_the_lowest_site_eV": -0.94, "nearest_neighbours_A": "1 Cu at 2.60, 2 Cu at 2.67, 1 Cu at 2.71, 4 Cu at 2.77, 2 Cu at 2.81", "height_over_the_clean_slab's_outermost_atom_A": 0.26, "most_displaced_atom_of_the_slab": "Cu, by 2.97 Å, with its neighbours 2 Cu at 2.31, 1 Cu at 2.67, 1 Mo at 2.71 Å", "place": "in the place of the atom that it pushed out", "adatom's_Bader_charge_e": 0.5, "adatom's_Hirshfeld_moment_muB": 2.72, "cell's_moment_muB": 3.02, "change_in_the_work_function_eV": -0.07, "atoms_around_the_adatom_A": "Mo 0.00 0.00 0.00; Cu -1.27 -0.74 -2.14; Cu 1.43 -0.72 -2.14; Cu 0.10 1.60 -2.14; Cu -1.99 -1.15 1.44; Cu -2.74 0.25 -0.25; Cu -1.16 -2.50 -0.25; Cu -1.26 2.46 -0.23; Cu 1.50 -2.32 -0.23; Cu 2.80 0.05 -0.24; Cu 1.45 2.40 -0.24; Cu 0.15 -3.08 -2.17; Cu -2.59 1.67 -2.17; Cu 2.81 1.62 -2.14"}}, "in_the_other_searches": {"RPBE": {"lowest site": {"place": "an fcc hollow (above no atom of the second layer)", "nearest_neighbours_A": "1 Cu at 2.60, 1 Cu at 2.61, 1 Cu at 2.63", "size_of_the_adatom's_moment_muB": 4.09}, "saddle of the easiest hop": {"place": "0.4 Å from an hcp hollow (above an atom of the second layer)", "nearest_neighbours_A": "2 Cu at 2.56, 1 Cu at 2.71", "size_of_the_adatom's_moment_muB": 4.02}}}, "clean_surface": {"work_function_eV": {"r²SCAN+rVV10": 4.56, "PBEsol": 4.6, "RPBE": 4.32}, "top_layer's_d_band_centre_from_the_Fermi_level_eV": {"r²SCAN+rVV10": {"Cu": -2.38}}}, "free_atom": {"moment_muB": {"r²SCAN+rVV10": 6.0, "PBEsol": 6.0, "RPBE": 6.0}}, "notes_on_the_results": {"doubts": ["The search met a structure in which the atom has gone beneath the surface, or displaced or reacted with its atoms, and which is 0.94 eV lower in r²SCAN+rVV10 and 1.24 eV lower in RPBE. So any barriers are those of a metastable adatom, and the barrier to that structure, which isn't given in r²SCAN+rVV10, may be lower.", "The methods give the adatom unlike spins at its lowest site, with 3.6 μB in r²SCAN+rVV10, 2.0 μB in PBEsol and 4.1 μB in RPBE."]}, "run_times": ["r²SCAN+rVV10 relaxation of a bulk metal in the DFT code (1 atoms): 12 s on 8 vCPUs (AMD EPYC).", "r²SCAN+rVV10 relaxation of a clean slab (80 atoms): 1,853 s on 16 vCPUs (AMD EPYC).", "search for sites and paths on the learned potential PET-MAD-S v1.6.0 (81 atoms): 259 s on 8 vCPUs (Intel Xeon).", "r²SCAN+rVV10 single points that steer the search in the DFT code, 8 runs (81 atoms): 150 to 956 s each on 16 vCPUs (AMD EPYC, Intel Xeon, Intel Xeon 6975P-C).", "search for sites and paths on the learned potential PET-OMat-S v1.0.0, corrected to the DFT points so far, 26 runs (81 atoms): 196 to 450 s each on 8 vCPUs (AMD EPYC, Intel Xeon).", "r²SCAN+rVV10 points that settle a minimum, and its search for lower states, in the DFT code, 3 runs (81 atoms): 1,128 to 1,859 s each on 16 vCPUs (AMD EPYC, Intel Xeon).", "r²SCAN+rVV10 points that settle a saddle, and its search for lower states, in the DFT code, 6 runs (81 atoms): 474 to 6,772 s each on 16 vCPUs (AMD EPYC 9755, Intel Xeon, Intel Xeon 6975P-C).", "r²SCAN+rVV10 single point of a clean slab, with the search for lower states, in the DFT code (80 atoms): 2,869 s on 16 vCPUs (Intel Xeon).", "r²SCAN+rVV10 states of a free atom in the DFT code (1 atoms): 34 s on 8 vCPUs (AMD EPYC).", "r²SCAN+rVV10 single points for the adatom's vibrations in the DFT code, 2 runs (81 atoms): 787 to 1,405 s each on 16 vCPUs (AMD EPYC, Intel Xeon 6975P-C).", "PBEsol relaxation of a bulk metal in the DFT code (1 atoms): 8 s on 8 vCPUs (AMD EPYC).", "PBEsol relaxation of a clean slab, 2 runs (80 atoms): 22 to 283 s each on 16 vCPUs (AMD EPYC).", "PBEsol single point of a clean slab, with the search for lower states, in the DFT code (80 atoms): 527 s on 16 vCPUs (AMD EPYC).", "PBEsol states of a free atom in the DFT code (1 atoms): 10 s on 8 vCPUs (AMD EPYC).", "PBEsol points that settle a minimum, and its search for lower states, in the DFT code, 2 runs (81 atoms): 716 to 1,123 s each on 16 vCPUs (Intel Xeon, Intel Xeon 6975P-C).", "PBEsol points that settle a saddle, and its search for lower states, in the DFT code (81 atoms): 903 s on 16 vCPUs (AMD EPYC).", "RPBE relaxation of a bulk metal in the DFT code (1 atoms): 9 s on 8 vCPUs (AMD EPYC).", "RPBE relaxation of a clean slab, 2 runs (80 atoms): 37 to 296 s each on 16 vCPUs (AMD EPYC).", "RPBE single point of a clean slab, with the search for lower states, in the DFT code (80 atoms): 621 s on 16 vCPUs (Intel Xeon).", "RPBE states of a free atom in the DFT code (1 atoms): 9 s on 8 vCPUs (AMD EPYC).", "RPBE points that settle a minimum, and its search for lower states, in the DFT code, 5 runs (81 atoms): 380 to 1,372 s each on 16 vCPUs (AMD EPYC 9755, Intel Xeon, Intel Xeon Platinum 8488C).", "RPBE points that settle a saddle, and its search for lower states, in the DFT code, 4 runs (81 atoms): 440 to 1,114 s each on 16 vCPUs (AMD EPYC 9755, Intel Xeon).", "RPBE single points that steer the search in the DFT code, 5 runs (81 atoms): 70 to 343 s each on 16 vCPUs (AMD EPYC, AMD EPYC 9755, Intel Xeon 6975P-C, Intel Xeon Platinum 8488C).", "RPBE points that settle a saddle, and its search for lower states, in the DFT code, 9 runs (81 atoms): 35 to 56 s each on one H100.", "r²SCAN+rVV10 points that settle a saddle, and its search for lower states, in the DFT code (81 atoms): 111 s on one H100.", "r²SCAN+rVV10 single points for the adatom's vibrations in the DFT code (81 atoms): 64 s on one H100.", "PBEsol points that settle a saddle, and its search for lower states, in the DFT code (81 atoms): 63 s on one H100.", "RPBE single points that steer the search in the DFT code, 6 runs (81 atoms): 12 to 26 s each on one H100.", "RPBE points that settle a minimum, and its search for lower states, in the DFT code, 3 runs (81 atoms): 38 to 51 s each on one H100."]}